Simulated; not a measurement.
{"formula": "W2Rh3Zn", "space_group": "P4/mmm", "property": "optical response and colour of a metal", "method": {"name": "r²SCAN", "program": "dft", "known_error": "In our tests on 21 metals, its reflectance near 633 nm missed the measured one by 4 percentage points in the median, but by 19 to 28 in copper, TiN and AuAl₂, and in an earlier test by 38 in VN."}, "notes": ["The spectrum is that of independent particles, without local fields or spin–orbit coupling. The free electrons' damping isn't calculated, but taken as 0.1 eV. The transitions between bands are smeared by 0.1 eV, and their lifetimes, which would smooth peaks and dips, are left out.", "A reflectance is a flat surface's at normal incidence, and the colour is that of its mirror reflection in daylight. They and ε are means over polarisations. The film is free-standing and has that mean ε, and the sunlight is AM1.5G. The sphere is far smaller than the wavelength, and a value for a range is a mean over photon energy.", "The lowest plasmon is taken as the first energy at which ε₁ rises through zero with an ε₂ under 2, or under 5 if that zero is sharp. The strongest peak of energy loss can lie far higher. Over 8 eV ε₁ often grazes zero, so the plasmon can be many eV wide, and another zero could have counted. Its energy hasn't been tested against measurement."], "structure": {"cell": {"a": 2.781, "c": 11.019}, "sites": [["W", "2g", 0, 0, 0.1755], ["Rh", "1c", 0.5, 0.5, 0], ["Rh", "2h", 0.5, 0.5, 0.3413], ["Zn", "1b", 0, 0, 0.5]], "relaxed_in": "r²SCAN", "starting_structure": "a calculated one from the Alexandria database"}, "values": {"unscreened_plasma_energy_of_free_electrons_eV": 6.29, "least_unscreened_plasma_energy_over_polarisations_eV": 5.52, "polarisation_of_plasmon_and_onset": "across c", "lowest_plasmon_eV": 13.86, "interband_onset_eV": null, "reflectance_percent": {"450 nm": 59, "550 nm": 61, "633 nm": 61, "650 nm": 61}, "permittivity_at_633_nm": {"ε1": 0.76, "ε2": 32}, "interband_ε2": {"0.5 eV": 42, "0.75 eV": 34, "1 eV": 27, "1.25 eV": 31, "1.5 eV": 32, "2 eV": 31, "3 eV": 22, "5 eV": 13}, "colour_CIELAB": {"L*": 82, "a*": 0, "b*": 2, "C*": 2}, "sunlight_absorbed_by_an_opaque_piece_percent": 36, "daylight_through_a_10_nm_film_percent": 13, "width_of_hyperbolic_range_eV": 0.0, "absorption_of_a_small_sphere_in_water_um2_per_um3": {"400 to 700 nm": 9.8, "700 to 1350 nm": 4.2}, "mean_interband_ε2_from_800_to_2500_nm": 32}, "ground_state": {"method": "r²SCAN", "program": "dft", "energy_above_hull_meV_per_atom": 19, "magnetic_order": "none"}, "notes_on_the_results": {"notes": ["The free electrons' plasma energy is 6.29 eV (6.6 across c and 5.5 along c). The plasmon is given for light polarised across c, where the crystal conducts best. That polarisation's ε₁ first rises through zero at 1.19 eV, but with an ε₂ of 30 that is too damped to count as a plasmon. The lowest zero that is sharp, or has little loss, is the plasmon at 13.86 eV.", "Up to 8 eV, the mean ε₂ of the transitions between bands has a local peak of 35 at 1.7 eV. For light polarised across c, the ε₂ of the transitions between bands is already over 1 at 0.3 eV, the lowest energy that is looked at, so no onset is given. A clear window, in which it stays under 1 just above the plasmon, is looked for only where the plasmon lies under 5 eV.", "At 633 nm, by axis, ε is 3.5 + 33i across c and −4.7 + 31i along c. Depending on the polarisation, it reflects 60% across c and 63% along c, a contrast of 3 points.", "The absorption of a small sphere of it in water has no strong, clear peak between 0.5 and 5 eV, but rises to 43 μm² per μm³ by 5 eV. The sphere's plasmon needs ε₁ near −3.5 and a small ε₂.", "From 3.17 eV to 4.24 eV, ε₁ is negative for one polarisation and positive for another, and that is the widest of several such stretches. But to count as hyperbolic it has to be larger in size than ε₂ in both, and no such range is 0.05 eV wide. Within that stretch it comes nearest at 3.48 eV, where ε is −5.8 + 20i across c and 1.9 + 17i along c."]}, "run_times": {"this_property": ["r²SCAN single point with independent-particle optics (6 atoms, 676 k-points, 338-point k-mesh for the optics, 99 bands, k·p interpolation between the k-points): 86 s on 4 vCPUs (AMD EPYC)."]}}